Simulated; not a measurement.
{"formula": "TiCoNiGa", "space_group": "F-43m", "property": "optical response and colour of a metal", "method": {"name": "r²SCAN", "program": "dft", "known_error": "In our tests on 21 metals, its reflectance near 633 nm missed the measured one by 4 percentage points in the median, but by 19 to 28 in copper, TiN and AuAl₂, and in an earlier test by 38 in VN."}, "notes": ["The spectrum is that of independent particles, without local fields or spin–orbit coupling. The free electrons' damping isn't calculated, but taken as 0.1 eV. The transitions between bands are smeared by 0.1 eV, and their lifetimes, which would smooth peaks and dips, are left out.", "A reflectance is a flat surface's at normal incidence, and the colour is that of its mirror reflection in daylight. They and ε are means over polarisations. The film is free-standing and has that mean ε, and the sunlight is AM1.5G. The sphere is far smaller than the wavelength, and a value for a range is a mean over photon energy. The dip is the lowest clear local minimum from 390 to 750 nm, and its place is only rough.", "These are the figures of the magnetic order that is given, and can change much with that order. The plasma energy and colour can be far off if the moments are false.", "The lowest plasmon is taken as the first energy at which ε₁ rises through zero with an ε₂ under 2, or under 5 if that zero is sharp. The strongest peak of energy loss can lie far higher. Over 8 eV ε₁ often grazes zero, so the plasmon can be many eV wide, and another zero could have counted. Its energy hasn't been tested against measurement.", "The remaining notes are on the crystal's structure and ground state.", "r²SCAN can give a metal moments that are too large, or that the real one lacks, and can choose the wrong order."], "values": {"unscreened_plasma_energy_of_free_electrons_eV": 3.06, "lowest_plasmon_eV": 16.16, "interband_onset_eV": null, "reflectance_percent": {"450 nm": 45, "550 nm": 53, "633 nm": 57, "650 nm": 56}, "permittivity_at_633_nm": {"ε1": 15, "ε2": 33}, "dip_in_reflectance": {"wavelength_nm": 480, "reflectance_percent": 40}, "interband_ε2": {"0.5 eV": 11, "0.75 eV": 9.3, "1 eV": 14, "1.25 eV": 16, "1.5 eV": 17, "2 eV": 32, "3 eV": 22, "5 eV": 10}, "colour_CIELAB": {"L*": 77, "a*": 4, "b*": 8, "C*": 9}, "sunlight_absorbed_by_an_opaque_piece_percent": 51, "daylight_through_a_10_nm_film_percent": 20, "absorption_of_a_small_sphere_in_water_um2_per_um3": {"400 to 700 nm": 8.8, "700 to 1350 nm": 2.9}, "mean_interband_ε2_from_800_to_2500_nm": 13}, "structure": {"cell": {"a": 5.845}, "sites": [["Ti", "4a", 0, 0, 0], ["Co", "4c", 0.25, 0.25, 0.25], ["Ni", "4d", 0.75, 0.75, 0.75], ["Ga", "4b", 0.5, 0.5, 0.5]], "relaxed_in": "r²SCAN", "starting_structure": "a calculated one from the Open Quantum Materials Database"}, "ground_state": {"method": "r²SCAN", "program": "dft", "energy_above_hull_meV_per_atom": 0, "magnetic_order": "ferromagnetic"}, "notes_on_the_results": {"notes": ["The mean ε₁ first rises through zero at 0.57 eV, but with an ε₂ of 15 that is too damped to count as a plasmon. The lowest zero that is sharp, or has little loss, is the plasmon at 16.16 eV.", "Up to 8 eV, the mean ε₂ of the transitions between bands has local peaks of 32 at 2.0 eV and 26 at 3.2 eV. It is already over 1 at 0.3 eV, the lowest energy that is looked at, so no onset is given. A clear window, in which it stays under 1 just above the plasmon, is looked for only where the plasmon lies under 5 eV.", "Between 0.5 and 5 eV, a small sphere of it in water absorbs with its most prominent peak at 2.40 eV, where its cross-section for each volume is 14 μm² per μm³ and ε is 3.6 + 15i. By 5 eV that cross-section has risen further, to 53. The sphere's plasmon needs ε₁ near −3.5 and a small ε₂."]}, "run_times": {"this_property": ["r²SCAN single point with independent-particle optics (4 atoms, 16×16×16 k-mesh, 64 bands, k·p interpolation between the k-points, spin-polarised): 2.3 min on 4 vCPUs (Intel Xeon)."]}}